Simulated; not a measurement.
{"material": "amorphous Ni₆₈Si₂₇Ta₅", "nominal_atomic_percent": {"Ni": 68.0, "Si": 27.0, "Ta": 5.0}, "how_its_cells_were_made": "The learned potential PET-MAD-S 1.6 cooled 6 melts of about 100 atoms (starting temperature 1700 to 2000 K) at 18 to 180 K/ps, with its pressure corrected to DFT's, to 45% of their starting temperature, and then to 300 K in a few ps. VASP, in r²SCAN at one k-point, without spin, then relaxed each glass's atoms and volume at 0 K. So fast a quench leaves more disorder than a real glass has, and the composition may really crystallise or unmix.", "cell": "Number 1 of 6. One cell's values scatter about the glass's.", "atoms_in_the_cell": {"Ni": 67, "Si": 27, "Ta": 4}, "structure": {"method": "A learned potential's quench, relaxed in r²SCAN by VASP.", "cubic_cell_side_angstrom": 10.321, "positions_angstrom": {"Ni": [[0.92, 0.17, 9.12], [7.52, 6.55, 1.61], [2.82, 6.65, 7.39], [2.16, 8.44, 9.17], [0.85, 0.81, 6.72], [8.36, 7.63, 6.24], [8.18, 4.92, 6.13], [0.31, 2.66, 8.6], [0.26, 2.5, 4.25], [3.9, 8.49, 0.79], [0.56, 7.54, 7.12], [7.0, 0.54, 3.78], [10.07, 5.77, 2.16], [9.57, 2.92, 6.43], [6.22, 9.13, 0.14], [8.89, 1.02, 8.16], [8.43, 10.27, 0.02], [8.27, 2.63, 10.16], [4.93, 0.12, 7.24], [0.15, 9.63, 1.15], [3.08, 6.3, 9.82], [5.63, 1.92, 5.36], [5.51, 6.29, 3.24], [7.42, 5.07, 9.91], [0.42, 9.04, 5.24], [10.09, 7.98, 3.15], [1.43, 7.45, 1.01], [1.85, 6.52, 3.26], [1.87, 4.8, 1.13], [2.65, 2.68, 4.09], [5.49, 6.57, 0.24], [3.64, 0.44, 3.46], [7.24, 2.53, 7.14], [1.52, 1.23, 2.24], [5.19, 2.46, 3.08], [10.19, 3.09, 1.8], [6.5, 4.26, 4.27], [10.12, 4.66, 9.99], [3.68, 4.67, 3.02], [5.97, 8.31, 6.49], [5.98, 2.66, 0.79], [4.24, 4.38, 0.46], [3.93, 8.18, 3.63], [6.63, 6.44, 7.88], [4.26, 6.18, 5.35], [1.83, 9.13, 3.0], [2.12, 4.95, 5.22], [3.66, 8.67, 6.11], [7.5, 9.02, 8.27], [9.05, 6.23, 8.18], [2.68, 1.96, 8.1], [8.1, 6.61, 3.89], [7.93, 9.01, 2.19], [3.76, 0.08, 9.44], [7.2, 0.09, 6.29], [5.7, 4.48, 6.67], [0.65, 4.89, 7.36], [3.22, 1.07, 5.84], [4.54, 0.7, 1.28], [5.95, 3.54, 8.92], [7.66, 2.65, 2.54], [6.45, 8.37, 4.17], [3.25, 4.27, 7.23], [9.27, 0.72, 5.34], [2.0, 2.35, 0.12], [9.82, 8.37, 9.27], [9.01, 4.28, 3.83]], "Si": [[0.88, 6.52, 9.15], [7.62, 7.38, 9.74], [6.87, 0.71, 1.5], [10.16, 1.45, 0.23], [1.19, 4.31, 3.25], [4.73, 5.47, 8.56], [6.51, 6.35, 5.47], [5.12, 10.0, 4.96], [7.9, 2.49, 4.86], [8.64, 3.98, 8.25], [4.77, 2.43, 7.34], [8.48, 4.44, 1.43], [4.32, 3.81, 5.03], [8.55, 9.04, 4.47], [9.54, 9.44, 7.19], [2.28, 9.96, 0.8], [2.03, 4.22, 9.17], [9.44, 7.64, 1.04], [1.48, 0.56, 4.46], [5.72, 8.2, 2.1], [2.13, 7.42, 5.23], [3.31, 2.7, 1.9], [6.06, 4.59, 1.93], [2.58, 9.94, 7.55], [3.55, 6.5, 1.73], [4.21, 2.29, 9.8], [1.54, 2.96, 6.3]], "Ta": [[4.69, 8.19, 8.56], [6.46, 0.91, 9.02], [9.4, 0.77, 2.85], [10.16, 6.13, 5.1]]}}, "density": {"method": "The volume that VASP's r²SCAN gave after the learned potential's quench.", "known_error": "Against 31 measured amorphous metals it was 3% high on average, and its root-mean-square error in a change was 9%.", "g_per_cm3": 8.18}, "resistivity": {"method": "Calculated by the Kubo–Greenwood formula, in r²SCAN without spin, by our plane-wave PAW DFT code, at 500 eV on a shifted 3×3×3 mesh. The formula's delta function is broadened to a half-width of 0.1 eV at 1/e of its height. The conductivity is averaged over the axes. The structure is VASP's relaxed one, with no thermal motion, so the temperature enters only by the Fermi function. Spin–orbit coupling, localisation beyond the cell, and a real sample's impurities, voids and surfaces are left out.", "known_error": "It narrowly missed our bar on 93 measured amorphous metals with under 40% of Mn, Fe and Co. It was about 10% low on average, and the root-mean-square error of the logarithm was 26% (32% among films), against 53% for one constant. By a split made afterwards, the 71 that are based on transition metals give 21% against 28%, with 83% of clearly different pairs in the right order, where our bar is 85%. All ten that measure over 300 µΩ cm came out at 0.4 to 0.7 of that. Only one of the 93 held nitrogen, and none was a boride or phosphide of an early transition metal.", "cautions": ["Some of these results are doubtful; see the notes after them."], "at_300_k_microohm_cm": 135.0, "at_other_broadenings_microohm_cm": {"0.05 eV": 139.0, "0.2 eV": 137.0, "0.4 eV": 151.0}, "notes_on_the_results": {"cautions": ["In this cell, the program found no broadening at which the conductivity is level at 300 K.", "Among the checked alloys that were calculated at 100 to 200 µΩ cm, one constant did as well as this method (22%), so a small difference from another such alloy may not be real."]}}, "density_of_states": {"method": "Our sums over the same levels, in r²SCAN without spin, by our plane-wave PAW DFT code, each broadened by exp(−x²/s²) with s = 0.15 eV, and counting both spins.", "known_error": "It wasn't checked against measurements. A measured Sommerfeld coefficient is larger than the bare one, by the electrons' coupling to vibrations and spins.", "at_the_fermi_level_per_ev_and_atom": 0.56}, "run_times": ["r²SCAN ground state and Kubo–Greenwood sums in our DFT code (98 atoms): 170 s on 16 vCPUs (AMD EPYC)."]}